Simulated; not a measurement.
{"formula": "C2H9NO6P2", "space_group": "P-1", "property": "orbital make-up of the electronic states", "method": {"name": "r²SCAN+rVV10, with Löwdin's projections of the states", "program": "our DFT code", "known_error": "In our tests on 61 crystals, our DFT code and VASP agreed within 0.05 eV on a centre and 1 point on a share nine times in ten, but another choice of orbitals often changes a share by 10 to 60% of itself, and typically moves a centre by 0.1 eV, or by 0.3 for an early metal's d and 0.7 for a metal's p."}, "notes": ["Our DFT code projects the states on free atoms' orbitals, made orthogonal by Löwdin's method, and our own script averages over energy, so counts and shares are approximate.", "A shell's centre is the mean energy of the middle 80% of its filled states, over all its element's atoms, and its marks are the means around their 10% and 90% points. Its count includes its share of the bonds, so a formally empty shell has one too.", "What a shell has below the lowest energy that is counted, as in the 2s bands of N, O and F, is left out, so its count can be short.", "Energies are from the valence-band top, and states are counted down to −12 eV. A shell may have gaps between its marks, so its centre is a mean and needn't be a level. Weight in a distant band can pull a mark far out, and the centre too.", "The shares of the highest filled and the lowest empty state are means over any states that are degenerate with them. Those within 0.3 eV can differ, since a flatter band nearby can outweigh that state.", "The remaining notes are on the crystal's structure and ground state.", "The gap in r²SCAN+rVV10 is typically 20 to 30% too narrow, by our tests."], "caution": "Some of these results are doubtful; see the notes after them.", "structure": {"cell": {"a": 5.51, "b": 5.865, "c": 11.196, "alpha": 83.16, "beta": 82.23, "gamma": 76.93}, "sites": [["C", "2i", 0.1104, 0.8265, 0.6396], ["C", "2i", 0.2004, 0.6448, 0.7425], ["H", "1a", 0, 0, 0], ["H", "1e", 0.5, 0.5, 0], ["H", "2i", 0.0352, 0.3953, 0.8621], ["H", "2i", 0.0524, 0.0443, 0.3267], ["H", "2i", 0.0585, 0.7421, 0.5678], ["H", "2i", 0.0633, 0.5517, 0.2752], ["H", "2i", 0.1695, 0.3561, 0.1774], ["H", "2i", 0.2585, 0.9181, 0.6023], ["H", "2i", 0.338, 0.3536, 0.5138], ["H", "2i", 0.4543, 0.9288, 0.1956], ["P", "2i", 0.2852, 0.7785, 0.8684], ["P", "2i", 0.4631, 0.4199, 0.6812], ["O", "2i", 0.075, 0.9924, 0.8942], ["O", "2i", 0.2933, 0.5894, 0.9749], ["O", "2i", 0.3391, 0.2846, 0.6029], ["O", "2i", 0.3368, 0.4668, 0.3889], ["O", "2i", 0.4427, 0.7457, 0.2108], ["O", "2i", 0.4624, 0.1579, 0.1742], ["N", "2i", 0.0091, 0.4772, 0.2073]], "relaxed_in": "r²SCAN+rVV10", "starting_structure": "a measured one from the Crystallography Open Database"}, "values": {"filled_shells": {"C 2p": {"electrons_per_atom": 3.2, "centre_eV": -3.9, "lower_mark_eV": -8.2, "upper_mark_eV": -0.9}, "H 1s": {"electrons_per_atom": 0.5, "centre_eV": -5.82, "lower_mark_eV": -9.5, "upper_mark_eV": -2.4}, "P 3p": {"electrons_per_atom": 1.3, "centre_eV": -5.09, "lower_mark_eV": -8.6, "upper_mark_eV": -2.4}, "O 2p": {"electrons_per_atom": 5.0, "centre_eV": -2.7, "lower_mark_eV": -7.1, "upper_mark_eV": -0.6}, "N 2p": {"electrons_per_atom": 3.9, "centre_eV": -6.85, "lower_mark_eV": -8.6, "upper_mark_eV": -3.4}}, "shares_within_0.3_eV_of_the_valence_band_top_percent": {"O 2p": 78, "C 2p": 14, "H 1s": 3, "N 2p": 1, "P 3p": 1, "the rest": 3}, "shares_within_0.3_eV_of_the_conduction_band_bottom_percent": {"H 1s": 37, "P 3p": 7, "O 2p": 5, "C 2p": 3, "N 2p": 1, "the rest": 47}, "shares_of_the_highest_filled_state_percent": {"O 2p": 75, "C 2p": 16, "N 2p": 2, "H 1s": 2, "P 3p": 1, "the rest": 4}, "shares_of_the_lowest_empty_state_percent": {"H 1s": 39, "P 3p": 6, "O 2p": 4, "C 2p": 3, "N 2p": 1, "the rest": 47}}, "ground_state": {"method": "r²SCAN+rVV10", "program": "our DFT code", "energy_above_hull_meV_per_atom": 76, "magnetic_order": "none"}, "notes_on_the_results": {"notes": ["The rest of the states lies in shells that aren't named, such as most elements' outer s, or in no orbital, as between the atoms. At the conduction-band bottom it is so large that the named shells are a poor description."]}, "run_times": {"this_property": ["Our DFT code, r²SCAN+rVV10 single point with density of states (40 atoms, 75 k-points, 550-point k-mesh for the density of states): 67 s on 16 vCPUs (AMD EPYC)."]}}